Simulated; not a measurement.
{"material": "ZrRu₂ on c-BN(001)", "family": "contacts to nitride semiconductors", "design": {"semiconductor": "c-BN", "face": "(001)", "contact": "ZrRu2"}, "name": "ZrRu₂ on c-BN(001)", "semiconductor": "c-BN", "semiconductor_face": "(001)", "contact": "ZrRu2", "contact_structure": "relaxed from COD 1539261", "contact_space_group": "P6_3/mmc", "spin": "none, so any magnetic order is left out", "terminating_element": null, "segregated_element": null, "method": "Periodic cells of alternating semiconductor and contact, each with two interfaces and its own orientation of the contact, which takes the strain. The learned potential PET-MAD chose each cell's endings and arrangement. Our DFT code then relaxed all but the semiconductor's middle in r²SCAN (PAW, 480 eV). A barrier joins r²SCAN's Fermi level to the bulk's HSE06 band edges through the electrostatic potential in that middle, with spin–orbit coupling in the valence edge. It and the interface energy are means of the cell's two interfaces. The interface energy is against the bulk semiconductor and the strained contact, whose strain energy is the learned potential's, at the chemical potentials given, which are in the middle of any range that is left free, and against the pure element for any added atoms. That with no reservoir has each cell at the potentials that favour it least, of those that the two crystals allow. A relaxation has settled once its forces are under 0.12 eV/Å and the next step promises under 0.03 eV, or once they are under 0.35 eV/Å and two steps have gained under 0.03 eV.", "check_against_measurements": {"summary": "This method failed its comparison with measurements on such contacts. Against published electron barriers of 13 contacts on GaN and AlN, it was 1.16 eV off (root mean square), though studies of n-type and p-type layers differ by more than that among themselves. Within one study, the difference between two contacts was 1.00 eV off, which is worse than the 0.42 eV of predicting none. AlGaN₂, BN, most compounds and interface energies are unchecked. That comparison came before the search was made to favour stoichiometric faces, and a rerun of most of its cases was still worse than predicting none. The calculated gaps of GaN and AlN are 3.15 and 5.61 eV, against a measured 3.43 (Liu et al., MRS Proceedings) and 6.02 (Physical Review B 82, 075208, 2010). So these values are this method's, and aren't known to be a real contact's.", "properties": {}}, "notes": ["with one cell, the barrier is that of the arrangement found, and another search could give a different one", "every interface is clean and at 0 K; the search lets the outer 3 to 4 Å of each crystal mix, which for a reactive metal can take up most or all of the contact, as that may be only 11 Å thick", "the search is short and can miss the lowest arrangement, and the barriers have no image lowering or band bending", "the k-mesh is shifted to leave out the zone's centre, so states at a band's very edge aren't sampled; a negative barrier means that the Fermi level lies in the band, and its size is rough", "VASP supplied the band edges' small steps from the k-mesh to the true extrema, and the spin–orbit shift", "in choosing the cells, any more or less N than a stoichiometric face has was priced at whichever end of the semiconductor's range of chemical potentials favours it least"], "electron_barrier_eV": 2.66, "hole_barrier_eV": 3.12, "hse06_band_gap_eV": 5.78, "interface_energy_J_per_m2": 3.48, "interface_energy_with_no_reservoir_J_per_m2": 3.91, "values_are": "means over the cells", "cells_without_a_result": 0, "barrier_standard_error_eV": 0.3, "barrier_standard_error_is": "from the difference between a cell's two interfaces", "chemical_potentials_against_the_elements_eV": {"B": -1.32, "N": -1.32, "Zr": -0.61, "Ru": -0.3}, "cells": [{"contact_face": "(10-11)", "contact_strains_percent": [5.8, -0.6], "area_angstrom2": 52.2, "formula": "B71N72Ru27Zr16", "electron_barrier_eV": 2.66, "hole_barrier_eV": 3.12, "interface_energy_J_per_m2": 3.48, "rough_electron_barriers_at_the_semiconductors_upper_and_lower_faces_from_the_field_in_its_middle_eV": [2.36, 2.97], "k_mesh": [6, 4, 1], "largest_force_eV_per_angstrom": 0.333, "relaxation_settled": true, "thickest_mixed_layer_angstrom": 0.0, "contact_atoms": 43, "contact_atoms_over_3.6_angstrom_from_the_semiconductors": 26, "structure_from_the_learned_potential": {"lattice_angstrom": [[-5.11, 0.0, 0.0], [-2.555, -10.22, 0.0], [-1.023, -3.001, 30.412]], "species": ["Zr", "Ru", "Ru", "Ru", "Ru", "Ru", "Zr", "Zr", "Ru", "Ru", "Zr", "Ru", "N", "N", "Zr", "N", "N", "B", "B", "B", "B", "B", "B", "B", "N", "N", "N", "N", "N", "N", "N", "N", "B", "B", "B", "B", "B", "B", "B", "B", "N", "N", "N", "N", "N", "N", "N", "N", "B", "B", "B", "B", "B", "B", "B", "B", "N", "N", "N", "N", "N", "N", "N", "N", "B", "B", "B", "B", "B", "B", "B", "B", "N", "N", "N", "N", "N", "N", "N", "N", "B", "B", "B", "B", "B", "B", "B", "B", "N", "N", "N", "N", "N", "N", "N", "N", "B", "B", "B", "B", "B", "B", "B", "B", "N", "N", "N", "N", "N", "N", "N", "N", "B", "B", "B", "B", "B", "B", "B", "B", "N", "N", "N", "N", "N", "N", "N", "N", "B", "B", "B", "B", "B", "B", "B", "B", "N", "N", "N", "N", "N", "N", "N", "N", "B", "B", "B", "B", "B", "B", "B", "B", "N", "N", "N", "N", "Zr", "Ru", "Ru", "Ru", "Zr", "Zr", "Zr", "Ru", "Ru", "Ru", "Ru", "Ru", "Zr", "Ru", "Zr", "Ru", "Zr", "Ru", "Zr", "Ru", "Ru", "Ru", "Ru", "Ru", "Zr", "Ru", "Zr", "Ru", "Zr", "Ru"], "cartesian_positions_angstrom": [[-4.859, -7.712, -12.084], [-1.125, -0.373, -11.662], [-3.554, -0.322, -11.571], [-4.886, -2.78, -11.535], [-6.215, -5.022, -11.103], [-3.597, -5.112, -11.029], [-2.326, -8.127, -10.024], [-2.44, -2.72, -10.039], [-4.893, -6.763, -9.638], [-4.612, -9.632, -9.33], [-5.037, -1.098, -9.328], [-4.929, -4.083, -8.964], [-3.887, -7.815, -8.15], [-6.471, -7.438, -8.149], [-2.382, -5.265, -8.158], [-1.256, -2.652, -8.13], [-6.385, -10.183, -8.098], [-5.16, -7.638, -7.286], [-2.594, -7.688, -7.248], [-5.207, -10.187, -7.22], [-5.177, -2.654, -7.181], [-5.039, -5.035, -7.124], [-2.337, -2.592, -7.114], [-7.46, -10.182, -7.103], [-2.525, -1.276, -6.371], [-5.103, -6.352, -6.356], [-5.075, -1.298, -6.355], [-2.577, -8.954, -6.315], [-5.142, -8.926, -6.313], [-2.544, -3.796, -6.309], [-2.593, -6.466, -6.304], [-5.099, -3.827, -6.212], [-6.418, -6.391, -5.436], [-3.855, -8.931, -5.414], [-3.82, -6.385, -5.421], [-3.797, -1.297, -5.401], [-1.259, -1.265, -5.408], [-3.79, -3.831, -5.383], [-6.386, -8.93, -5.39], [-1.284, -3.839, -5.368], [-3.828, -10.217, -4.528], [-3.823, -0.009, -4.519], [-6.388, -7.664, -4.513], [-1.293, -5.118, -4.512], [-3.82, -5.114, -4.506], [-1.27, -2.539, -4.504], [-3.811, -2.548, -4.495], [-3.848, -7.664, -4.51], [-5.098, -10.217, -3.607], [-5.113, -7.663, -3.604], [-5.107, -5.12, -3.608], [-2.553, -10.218, -3.609], [-2.558, -7.662, -3.61], [-2.555, -5.114, -3.597], [-2.542, -2.552, -3.592], [-5.102, -2.55, -3.599], [-5.11, -8.942, -2.71], [-5.11, -6.387, -2.71], [-5.11, -3.832, -2.71], [-2.555, -8.942, -2.71], [-2.555, -6.387, -2.71], [-2.555, -3.832, -2.71], [-2.555, -1.278, -2.71], [-5.11, -1.278, -2.71], [-1.278, -1.278, -1.807], [-3.832, -8.942, -1.807], [-3.832, -6.387, -1.807], [-3.832, -1.278, -1.807], [-6.387, -8.942, -1.807], [-6.387, -6.387, -1.807], [-1.278, -3.832, -1.807], [-3.832, -3.832, -1.807], [-1.278, 0.0, -0.903], [-3.832, -7.665, -0.903], [-3.832, -5.11, -0.903], [-3.832, 0.0, -0.903], [-6.387, -7.665, -0.903], [-6.387, -5.11, -0.903], [-1.278, -2.555, -0.903], [-3.832, -2.555, -0.903], [-5.11, -2.555, 0.0], [0.0, 0.0, 0.0], [-2.555, -7.665, 0.0], [-2.555, -2.555, 0.0], [-2.555, 0.0, 0.0], [-5.11, -7.665, 0.0], [-5.11, -5.11, 0.0], [-2.555, -5.11, 0.0], [-5.11, -1.278, 0.903], [-2.555, -8.942, 0.903], [-2.555, -6.387, 0.903], [-2.555, -1.278, 0.903], [-5.11, -8.942, 0.903], [-5.11, -6.387, 0.903], [-5.11, -3.832, 0.903], [-2.555, -3.832, 0.903], [-3.832, -3.832, 1.807], [-3.832, -1.278, 1.807], [-6.387, -8.942, 1.807], [-1.278, -3.832, 1.807], [-1.278, -1.278, 1.807], [-3.832, -8.942, 1.807], [-3.832, -6.387, 1.807], [-6.387, -6.387, 1.807], [-3.832, -2.555, 2.71], [-3.832, 0.0, 2.71], [-6.387, -7.665, 2.71], [-1.278, -2.555, 2.71], [-1.278, 0.0, 2.71], [-3.832, -7.665, 2.71], [-3.832, -5.11, 2.71], [-6.387, -5.11, 2.71], [-2.558, -5.113, 3.61], [-2.555, -2.563, 3.601], [-2.551, -0.012, 3.587], [-5.109, -5.116, 3.606], [-5.108, -2.562, 3.598], [0.001, 0.0, 3.585], [-2.554, -7.652, 3.601], [-5.109, -7.653, 3.608], [-2.556, -1.292, 4.5], [-5.101, -8.942, 4.491], [-2.551, -8.932, 4.498], [-5.102, -1.282, 4.499], [-5.113, -3.846, 4.524], [-2.564, -3.848, 4.53], [-5.11, -6.369, 4.545], [-2.569, -6.375, 4.542], [-6.366, -8.966, 5.344], [-3.837, -8.96, 5.361], [-1.28, -1.278, 5.369], [-3.82, -1.292, 5.381], [-1.273, -3.85, 5.395], [-6.393, -6.355, 5.424], [-3.851, -3.864, 5.428], [-3.846, -6.364, 5.467], [-3.824, -10.201, 6.26], [-3.81, -0.014, 6.264], [-6.378, -7.661, 6.259], [-1.29, -2.539, 6.299], [-3.839, -2.573, 6.324], [-3.851, -7.649, 6.367], [-1.277, -5.076, 6.374], [-3.849, -5.105, 6.449], [-2.511, -7.94, 6.98], [-2.543, -2.804, 7.047], [-5.088, -10.153, 7.106], [-5.091, -0.055, 7.191], [-5.159, -2.5, 7.267], [-5.249, -7.707, 7.307], [-5.17, -5.089, 7.359], [-2.51, -5.019, 7.361], [-2.466, -8.993, 8.001], [-5.075, -1.288, 8.104], [-2.467, -3.679, 8.191], [-2.399, -0.398, 8.409], [-3.413, -7.293, 8.964], [-5.79, -8.892, 9.084], [-5.826, -6.157, 9.144], [-5.746, -3.488, 9.281], [-3.406, -1.911, 9.341], [-0.804, -0.065, 9.793], [-3.222, -4.658, 10.207], [-4.681, -7.702, 11.145], [-2.041, -7.815, 11.151], [-5.85, -10.114, 11.528], [-1.982, -2.331, 11.585], [-4.681, -2.323, 11.614], [-5.84, -5.148, 12.093], [-3.304, -6.627, 12.913], [-3.326, -9.948, 12.974], [-3.302, -3.992, 13.188], [-5.878, -8.106, 13.686], [-3.301, -1.363, 13.682], [-0.76, -2.655, 14.284], [-1.982, -5.564, 14.863], [-4.659, -5.564, 14.861], [-3.321, -7.936, 15.214], [-2.105, -0.063, 15.534], [-4.556, -0.066, 15.536], [-3.313, -2.954, 16.133], [-5.838, -4.329, 16.738], [-5.86, -7.79, 16.796], [-0.767, -1.683, 17.232], [-3.301, -5.881, 17.328], [-3.322, -9.271, 17.521]]}, "structure_relaxed_in_r2scan": {"lattice_angstrom": [[-5.11, 0.0, 0.0], [-2.555, -10.22, 0.0], [-1.107, -3.034, 30.4]], "species": ["Zr", "Ru", "Ru", "Ru", "Ru", "Ru", "Zr", "Zr", "Ru", "Ru", "Zr", "Ru", "N", "N", "Zr", "N", "N", "B", "B", "B", "B", "B", "B", "B", "N", "N", "N", "N", "N", "N", "N", "N", "B", "B", "B", "B", "B", "B", "B", "B", "N", "N", "N", "N", "N", "N", "N", "N", "B", "B", "B", "B", "B", "B", "B", "B", "N", "N", "N", "N", "N", "N", "N", "N", "B", "B", "B", "B", "B", "B", "B", "B", "N", "N", "N", "N", "N", "N", "N", "N", "B", "B", "B", "B", "B", "B", "B", "B", "N", "N", "N", "N", "N", "N", "N", "N", "B", "B", "B", "B", "B", "B", "B", "B", "N", "N", "N", "N", "N", "N", "N", "N", "B", "B", "B", "B", "B", "B", "B", "B", "N", "N", "N", "N", "N", "N", "N", "N", "B", "B", "B", "B", "B", "B", "B", "B", "N", "N", "N", "N", "N", "N", "N", "N", "B", "B", "B", "B", "B", "B", "B", "B", "N", "N", "N", "N", "Zr", "Ru", "Ru", "Ru", "Zr", "Zr", "Zr", "Ru", "Ru", "Ru", "Ru", "Ru", "Zr", "Ru", "Zr", "Ru", "Zr", "Ru", "Zr", "Ru", "Ru", "Ru", "Ru", "Ru", "Zr", "Ru", "Zr", "Ru", "Zr", "Ru"], "cartesian_positions_angstrom": [[-4.806, -7.765, -12.087], [-1.007, -0.368, -11.649], [-3.404, -0.339, -11.566], [-4.789, -2.8, -11.552], [-6.123, -5.055, -11.089], [-3.513, -5.128, -11.066], [-2.268, -8.197, -9.989], [-2.367, -2.722, -10.066], [-4.819, -6.746, -9.67], [-4.522, -9.627, -9.325], [-4.957, -1.162, -9.355], [-4.794, -4.098, -8.958], [-3.864, -7.801, -8.15], [-6.44, -7.458, -8.158], [-2.349, -5.273, -8.185], [-1.277, -2.659, -8.159], [-6.393, -10.208, -8.102], [-5.14, -7.632, -7.288], [-2.578, -7.688, -7.248], [-5.194, -10.188, -7.23], [-5.195, -2.639, -7.185], [-4.984, -5.042, -7.141], [-2.395, -2.595, -7.154], [-7.531, -10.179, -7.156], [-2.54, -1.282, -6.372], [-5.111, -6.349, -6.345], [-5.104, -1.293, -6.362], [-2.563, -8.961, -6.322], [-5.131, -8.926, -6.325], [-2.55, -3.797, -6.324], [-2.592, -6.449, -6.309], [-5.11, -3.831, -6.239], [-6.425, -6.384, -5.447], [-3.846, -8.934, -5.432], [-3.827, -6.379, -5.433], [-3.819, -1.29, -5.428], [-1.269, -1.279, -5.428], [-3.801, -3.83, -5.407], [-6.384, -8.933, -5.412], [-1.297, -3.853, -5.389], [-3.832, -10.226, -4.529], [-3.829, -0.007, -4.527], [-6.392, -7.662, -4.52], [-1.289, -5.123, -4.511], [-3.826, -5.107, -4.513], [-1.274, -2.547, -4.51], [-3.825, -2.548, -4.512], [-3.844, -7.666, -4.517], [-5.107, -10.221, -3.615], [-5.115, -7.664, -3.618], [-5.11, -5.113, -3.617], [-2.552, -10.219, -3.616], [-2.56, -7.664, -3.616], [-2.558, -5.116, -3.612], [-2.554, -2.549, -3.61], [-5.105, -2.553, -3.61], [-5.11, -8.942, -2.71], [-5.11, -6.387, -2.71], [-5.11, -3.832, -2.71], [-2.555, -8.942, -2.71], [-2.555, -6.387, -2.71], [-2.555, -3.832, -2.71], [-2.555, -1.278, -2.71], [-5.11, -1.278, -2.71], [-1.278, -1.278, -1.807], [-3.832, -8.942, -1.807], [-3.832, -6.387, -1.807], [-3.832, -1.278, -1.807], [-6.387, -8.942, -1.807], [-6.387, -6.387, -1.807], [-1.278, -3.832, -1.807], [-3.832, -3.832, -1.807], [-1.278, 0.0, -0.903], [-3.832, -7.665, -0.903], [-3.832, -5.11, -0.903], [-3.832, 0.0, -0.903], [-6.387, -7.665, -0.903], [-6.387, -5.11, -0.903], [-1.278, -2.555, -0.903], [-3.832, -2.555, -0.903], [-5.11, -2.555, 0.0], [0.0, 0.0, 0.0], [-2.555, -7.665, 0.0], [-2.555, -2.555, 0.0], [-2.555, 0.0, 0.0], [-5.11, -7.665, 0.0], [-5.11, -5.11, 0.0], [-2.555, -5.11, 0.0], [-5.11, -1.278, 0.903], [-2.555, -8.942, 0.903], [-2.555, -6.387, 0.903], [-2.555, -1.278, 0.903], [-5.11, -8.942, 0.903], [-5.11, -6.387, 0.903], [-5.11, -3.832, 0.903], [-2.555, -3.832, 0.903], [-3.832, -3.832, 1.807], [-3.832, -1.278, 1.807], [-6.387, -8.942, 1.807], [-1.278, -3.832, 1.807], [-1.278, -1.278, 1.807], [-3.832, -8.942, 1.807], [-3.832, -6.387, 1.807], [-6.387, -6.387, 1.807], [-3.832, -2.555, 2.71], [-3.832, 0.0, 2.71], [-6.387, -7.665, 2.71], [-1.278, -2.555, 2.71], [-1.278, 0.0, 2.71], [-3.832, -7.665, 2.71], [-3.832, -5.11, 2.71], [-6.387, -5.11, 2.71], [-2.558, -5.115, 3.618], [-2.558, -2.564, 3.606], [-2.551, 0.0, 3.596], [-5.11, -5.109, 3.608], [-5.107, -2.565, 3.608], [-0.002, -0.004, 3.598], [-2.558, -7.656, 3.61], [-5.106, -7.654, 3.606], [-2.556, -1.287, 4.497], [-5.101, -8.936, 4.492], [-2.552, -8.938, 4.496], [-5.106, -1.287, 4.504], [-5.114, -3.845, 4.521], [-2.559, -3.846, 4.528], [-5.11, -6.368, 4.532], [-2.567, -6.377, 4.544], [-6.372, -8.966, 5.359], [-3.831, -8.948, 5.385], [-1.281, -1.279, 5.386], [-3.824, -1.296, 5.398], [-1.271, -3.858, 5.418], [-6.389, -6.362, 5.44], [-3.851, -3.861, 5.438], [-3.849, -6.361, 5.482], [-3.808, -10.206, 6.256], [-3.806, -0.018, 6.263], [-6.379, -7.676, 6.258], [-1.279, -2.546, 6.311], [-3.842, -2.576, 6.332], [-3.861, -7.657, 6.359], [-1.284, -5.09, 6.381], [-3.855, -5.094, 6.443], [-2.51, -7.87, 7.028], [-2.546, -2.775, 7.072], [-5.074, -10.137, 7.107], [-5.08, -0.048, 7.198], [-5.143, -2.527, 7.279], [-5.233, -7.724, 7.288], [-5.166, -5.079, 7.358], [-2.532, -5.023, 7.366], [-2.484, -8.979, 8.012], [-5.042, -1.308, 8.094], [-2.487, -3.644, 8.212], [-2.376, -0.426, 8.395], [-3.419, -7.27, 9.032], [-5.784, -8.886, 9.08], [-5.805, -6.148, 9.157], [-5.759, -3.452, 9.317], [-3.419, -1.825, 9.437], [-0.785, -0.01, 9.757], [-3.254, -4.593, 10.163], [-4.67, -7.768, 11.186], [-2.021, -7.758, 11.182], [-5.854, -10.084, 11.592], [-1.952, -2.296, 11.659], [-4.709, -2.324, 11.682], [-5.862, -5.126, 12.055], [-3.345, -6.637, 12.914], [-3.311, -9.954, 12.966], [-3.304, -4.039, 13.176], [-5.881, -8.06, 13.689], [-3.322, -1.348, 13.692], [-0.776, -2.658, 14.29], [-1.971, -5.582, 14.87], [-4.659, -5.569, 14.875], [-3.331, -7.958, 15.214], [-2.081, -0.119, 15.524], [-4.56, -0.095, 15.533], [-3.332, -3.011, 16.118], [-5.881, -4.349, 16.74], [-5.877, -7.89, 16.796], [-0.761, -1.728, 17.192], [-3.324, -5.917, 17.297], [-3.351, -9.278, 17.542]]}}], "notes_on_the_results": {"notes": ["the search could add or remove atoms at the chemical potentials given, as if from a reservoir, and the interface energy includes what that gained; had the two crystals been their only source, with pure elements left over, the same cells would give 3.91 J/m², or less if those elements reacted in turn"]}, "run_times": ["structure search with the learned potential PET-MAD (186 atoms): 847 s on 16 vCPUs (AMD EPYC).", "r²SCAN relaxation in our DFT code (186 atoms): 654 s on 16 vCPUs (Intel Xeon).", "r²SCAN single point in our DFT code (186 atoms): 1,729 s on 16 vCPUs (Intel Xeon)."]}